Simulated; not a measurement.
{"formula": "Sr2CaS3", "space_group": "Immm", "property": "large polarons", "method": {"name": "r²SCAN+rVV10, by Fröhlich's model and Feynman's solution of it, from the band masses, the Born charges and the vibrations at Γ, with the response to a field in r²SCAN", "program": "dft", "known_error": "In our tests on six simple semiconductors and halides, the electrons' coupling lay within 20% of the value that follows from measurements in five (listed by Devreese, arXiv:cond-mat/0004497) and was half of it in CuCl (whose measured phonon we took from memory), and holes, edges of d or f bands and compounds of Pb, Bi or Po weren't tested."}, "notes": ["Masses are in electron masses, at the polar phonons' energy from each band edge, and α is the Fröhlich coupling. The model leaves out short-range forces, which can trap a carrier whatever its α.", "Here k is in the reciprocal vectors of the cell that is given.", "The remaining notes are on the crystal's structure and ground state.", "The gap in r²SCAN+rVV10 is typically 20 to 30% too narrow, by our tests."], "caution": "Some of these results are doubtful; see the notes after them.", "structure": {"cell": {"a": 4.169, "b": 5.921, "c": 12.529}, "sites": [["Sr", "4i", 0, 0, 0.3328], ["Ca", "2a", 0, 0, 0], ["S", "2d", 0.5, 0, 0.5], ["S", "4j", 0.5, 0, 0.1589]], "relaxed_in": "r²SCAN+rVV10", "starting_structure": "a calculated one from the Alexandria database"}, "values": {"electron_frohlich_coupling": null, "electron_polaron_binding_meV": null, "electron_polaron_mass_m_e": null, "hole_frohlich_coupling": 2.29, "hole_polaron_binding_meV": 89, "hole_polaron_mass_m_e": 1.4, "mean_longitudinal_polar_phonon_meV": 38}, "ground_state": {"method": "r²SCAN+rVV10", "program": "dft", "energy_above_hull_meV_per_atom": 17, "magnetic_order": "none"}, "notes_on_the_results": {"notes": ["ε∞ is 4.40 and ε₀ is 10.8, and 1/ε∞ − 1/ε₀, as a mean over directions, is 0.134. The longitudinal polar modes that screen most lie at about 39 meV.", "Electrons, at the zone-boundary point k = (0, 0, 1): the conductivity mass is 0.41, and α uses ⟨√m⟩² = 0.45. Summed over the polar modes, α is 1.73, and with a mean phonon of 38 meV the length √(ħ/2mω) is 14.9 Å. The polaron is bound by 66.9 meV, and its mass is 0.60. With the band's anisotropy, the coupling is taken to add to the polaron's mass as α = 1.92 would in a round band. By direction and band, the masses run from about 0.31 to 1.3 or more, so one mass stands for them only roughly. None of these numbers for the electrons counts as a value, since in r²SCAN+rVV10 another valley at the zone-boundary point k = (0.5, 0, 0.5), or a flat stretch of the band, lies within 0.05 eV of their edge, and the model leaves that out.", "Holes, at Γ: the conductivity mass is 0.89, and α uses ⟨√m⟩² = 0.80, over 3 bands. Summed over the polar modes, α is 2.29, and with a mean phonon of 38 meV the length √(ħ/2mω) is 11.2 Å. The polaron is bound by 89.4 meV, and its mass is 1.4. The bands' mixing, which is left out, would make the polaron heavier. By direction and band, the masses run from about 0.25 to 1.6 or more, so one mass stands for them only roughly.", "The remaining notes are on the crystal's structure and ground state.", "Another structure of this formula, one from OQMD in space group P-3m1, lies 5 meV per atom below the crystal."]}, "run_times": {"this_property": ["r²SCAN+rVV10 finite-difference Γ-point phonons with their ground state (6 atoms, 64 k-points): 17 s on 16 vCPUs (Intel Xeon).", "r²SCAN DFPT permittivity and Born charges with their ground state (6 atoms, 64 k-points, further k-points of its own for the field's response): 28 s on 4 vCPUs (Intel Xeon).", "r²SCAN+rVV10 single point with band energies, 4 runs (6 atoms, 64 k-points): from 7 s to 10 s (both of those: bands at 16 k-points) on 4 vCPUs (Intel Xeon), summing to 36 s.", "Together these used 8.8 vCPU-minutes."]}}